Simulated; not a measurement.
{"formula": "Ti3TaSn2", "space_group": "Cmmm", "property": "Bader charges", "method": {"name": "r²SCAN, with Bader's analysis of the density", "program": "our DFT code", "known_error": "In our tests on over 100 crystals, our DFT code's and VASP's mean charges of an element differed by 0.01 e in the median, and by about 0.3 e at most, in perchlorates, where our DFT code's match a calculation with all the electrons."}, "notes": ["A Bader charge is not an oxidation state: in a salt it's usually smaller, and in an alloy it also counts how the atoms share the space.", "Our own script averages the atoms' charges, and gives any maximum of the density on a bond between two like atoms of a non-metal or metalloid to those atoms.", "Electrons between the atoms, as in an electride, count as an atom's unless the density has a maximum there.", "The values leave out spin–orbit coupling."], "caution": "The crystal's structure or ground state is in some doubt; see the notes after the results.", "values": {"mean_charges_e": {"Ti": 0.96, "Ta": -0.42, "Sn": -1.22}, "mean_basin_volumes_Å3": {"Ti": 12.4, "Ta": 21.9, "Sn": 25.3}}, "structure": {"cell": {"a": 4.396, "b": 13.384, "c": 3.731}, "sites": [["Ti", "2a", 0, 0, 0], ["Ti", "4i", 0, 0.3306, 0], ["Ta", "2c", 0.5, 0, 0.5], ["Sn", "4j", 0, 0.1564, 0.5]], "relaxed_in": "r²SCAN", "starting_structure": "a calculated one from the Alexandria database"}, "ground_state": {"method": "r²SCAN", "program": "our DFT code", "energy_above_hull_meV_per_atom": 22, "magnetic_order": "ferromagnetic", "kind_of_order_is_decided_in_this_method": false}, "notes_on_the_results": {"notes": ["The remaining notes are on the crystal's structure and ground state.", "Another structure of this formula, one built by analogy with a form of Ti₃NbAl₂, in space group P-3m1, lies 13 meV per atom below the crystal.", "The magnetic order is undecided, since the lowest states are too close to rank with confidence. DFT often gives a metal weak moments that the real one lacks, so this one's may not be real."]}, "run_times": {"this_property": ["Our DFT code, r²SCAN single point with Bader charges (6 atoms, 864 k-points, spin-polarised): 35 s on 16 vCPUs (Intel Xeon)."]}}